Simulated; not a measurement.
{"formula": "Au4Zn3", "space_group": "R-3", "property": "Mössbauer parameters", "of": {"nucleus": "197Au"}, "method": {"name": "r²SCAN", "program": "dft", "known_error": "Those of linear gold(I) were 11 to 38% too small, and those of square-planar gold(III) up to 1.9 mm/s off, most of all where the measured one is near zero."}, "notes": ["Spin–orbit coupling is left out, which can move the gradients at and beside Au. In our tests it moved some heavy elements' by next to nothing, and Bi's in Bi₂Se₃ by over half."], "caution": "Some of these results are doubtful; see the notes after them.", "structure": {"cell": {"a": 11.865, "c": 5.498}, "sites": [["Au", "3a", 0, 0, 0], ["Au", "3b", 0, 0, 0.5], ["Au", "18f", 0.051, 0.2526, 0.1848], ["Zn", "18f", 0.0501, 0.2316, 0.6908]], "relaxed_in": "r²SCAN", "starting_structure": "a calculated one from the Alexandria database"}, "values": {"sites": {"Au1": {"isomer_shift_mm_per_s": null, "quadrupole_splitting_mm_per_s": -1.07, "Vzz_1e21_V_per_m2": -10.1, "asymmetry": 0, "Vzz_axis": "along c (towards a neighbouring Au)"}, "Au2": {"isomer_shift_mm_per_s": null, "quadrupole_splitting_mm_per_s": -1.9, "Vzz_1e21_V_per_m2": -17.9, "asymmetry": 0, "Vzz_axis": "along c (towards a neighbouring Au)"}, "Au3": {"isomer_shift_mm_per_s": null, "quadrupole_splitting_mm_per_s": -0.37, "Vzz_1e21_V_per_m2": -3.39, "asymmetry": 0.42, "Vzz_axis": "at right angles to c"}}}, "ground_state": {"method": "r²SCAN", "program": "dft", "energy_above_hull_meV_per_atom": 15, "magnetic_order": "none"}, "notes_on_the_results": {"notes": ["The parameters are for atoms at rest. Velocities are for the γ ray of 77.3 keV. The splitting has the sign of eQVzz, for the ground level's tabulated quadrupole moment Q of +547 mb (Stone, IAEA, INDC(NDS)-0833, 2021). A site's number counts its element's sites in the structure's order.", "At Au1 the isomer shift comes out as −0.66 mm/s.", "At Au1, a coarser mesh of k-points changes the quadrupole splitting by 0.05 mm/s.", "At Au2 the isomer shift comes out as +1.84 mm/s.", "At Au3 the isomer shift comes out as +1.65 mm/s.", "At Au3, a coarser mesh of k-points changes the quadrupole splitting by 0.03 mm/s.", "By Löwdin's projections in the DFT code, Au1's d orbitals hold 9.78 electrons, and dxy + dx²−y² − (dxz + dyz)/2 − dz² is +0.03, with z along the axis of Vzz; Au2's d orbitals hold 9.78 electrons, and dxy + dx²−y² − (dxz + dyz)/2 − dz² is +0.02, with z along the axis of Vzz; Au3's d orbitals hold 9.79 electrons, and dxy + dx²−y² − (dxz + dyz)/2 − dz² is 0.00, with z along the axis of Vzz. These counts move charge from anions to cations, so they compare only between sites with like neighbours, and to about 0.03 electron. A positive imbalance makes Vzz more positive, but uneven p orbitals, which aren't counted, often outweigh it.", "The isomer shift is against a source in Pt, from the density at the nucleus by a straight line that is fitted to the measured shifts of 12 sites. It misses those by nearly a fifth of their range, so the shift isn't given as a value."]}, "run_times": {"this_property": ["r²SCAN single point with electric field gradients (14 atoms, 1,024 k-points): 24 s on 16 vCPUs (Intel Xeon).", "r²SCAN single point with electric field gradients on a coarser k-mesh as a check (14 atoms, 490 k-points): 23 s on 4 vCPUs (AMD EPYC).", "r²SCAN single point (14 atoms, 490 k-points): 22 s on 16 vCPUs (AMD EPYC).", "Together these used 14 vCPU-minutes."]}}